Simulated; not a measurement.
{"material": "amorphous Al₆₅Hf₃₅ oxide", "nominal_atomic_percent": {"Al": 24.3, "Hf": 13.08, "O": 62.62}, "how_its_cells_were_made": "The learned potential PET-MAD-S 1.6 cooled 6 melts of about 99 atoms (starting temperature 4000 to 4300 K) at 89 to 95 K/ps, with its pressure corrected to DFT's, to 45% of their starting temperature, and then to 300 K in a few ps. VASP, in r²SCAN+rVV10 without spin, then relaxed each glass's atoms and volume at 0 K. Springs kept the hot anions from pairing. So fast a quench leaves more disorder than a real glass has, and the composition may really crystallise or unmix.", "cells": 6, "density": {"method": "The volume that VASP's r²SCAN+rVV10 gave after the learned potential's quench.", "known_error": "It was 4% from the measured density (root mean square) in 45 oxide glasses and dense films.", "g_per_cm3": 5.86}, "thermal_conductivity": {"method": "Calculated by the harmonic theory of Allen and Feldman, in r²SCAN+rVV10 without spin, by our plane-wave PAW DFT code. That relaxed each cell's atoms again at its volume, to 0.003 eV/Å, and found its force constants by perturbation theory, at 500 eV and Γ. They were interpolated to 4×4×4 wavevectors, with the long-ranged forces of the Born charges. A mode's diffusivity sums its couplings to the others by the heat flux, and we gave that sum's delta function a Gaussian's standard deviation of 1.4 meV, which is four spacings of the lower half of the modes. The modes have Bose–Einstein statistics, and the structure is frozen at every temperature. Anharmonicity, the long free paths of sound waves, any electrons' heat and a film's interfaces are left out.", "known_error": "It usually reads low, and it failed its check on films. For about 55 bulk oxide glasses at room temperature, it gave a median 0.8 of the measured value, and 0.65 to 1.1 for eight in ten. About a quarter of those were measured as diffusivities, which we multiplied by our own heat capacities. For 19 oxide and nitride films the median was 0.8 too, but that range was 0.5 to 1.6, and it predicted the changes between one laboratory's films no better than assuming none. In–Zn and In–Ga–Zn oxides read 0.45 to 0.75, and no oxide of Hf or Zr could be checked. Other temperatures are nearly unchecked, and the cold values can be much lower still, as Si₃N₄'s was at 100 K.", "numerical_tests": "In tests on three to fourteen oxide cells each, other k-points, a higher cutoff or HSE06 moved the value at 300 K by under 2%. Twice the atoms moved Al₂O₃'s by 2%, and SiO₂'s by −1 ± 8%. VASP's force constants, with our own sum, agreed within 3% in two cells.", "at_300_k_w_per_m_k": 0.98, "its_standard_error_over_the_cells": 0.009, "by_cell_at_300_k_w_per_m_k": {"1": 1.01, "2": 0.951, "3": 0.969, "4": 0.978, "5": 0.971, "6": 1.0}, "thermal_diffusivity_at_300_k_mm2_per_s": 0.39, "by_temperature_w_per_m_k": {"100 K": 0.388, "150 K": 0.593, "200 K": 0.759, "250 K": 0.885, "300 K": 0.98, "400 K": 1.1, "500 K": 1.17, "600 K": 1.22}}, "minimum_thermal_conductivity": {"method": "Cahill and Pohl's formula, for comparison, with the speeds of sound from Voigt's averages of VASP's r²SCAN+rVV10 elastic constants. For those a learned potential proposed how the ions follow a strain.", "known_error": "For about 75 oxides and nitrides, the value at 300 K was a median 1.0 times the measured one, and 0.7 to 1.6 for eight in ten. Such cells' Young's moduli average about a fifth under the measured ones, so the speeds are probably a tenth low.", "longitudinal_and_transverse_speeds_km_per_s": [5.85, 3.1], "at_300_k_w_per_m_k": 1.1, "at_high_temperature_w_per_m_k": 1.3}, "thermodynamics": {"method": "Our harmonic sums over the same r²SCAN+rVV10 modes of our DFT code, at constant volume.", "known_error": "They weren't checked against measurements. They leave out anharmonicity, expansion, the glass transition and the configurational entropy.", "heat_capacity_j_per_g_k": {"100 K": 0.146, "150 K": 0.237, "200 K": 0.316, "250 K": 0.38, "300 K": 0.429, "400 K": 0.494, "500 K": 0.533, "600 K": 0.558}, "vibrational_entropy_at_300_k_j_per_k_and_mole_of_atoms": 15.9, "zero_point_energy_mev_per_atom": 81.8}, "vibrations": {"method": "Our sums over the same harmonic r²SCAN+rVV10 modes and Allen–Feldman diffusivities of our DFT code, with the cells pooled. A participation ratio is 1 where all atoms share a mode's energy equally.", "known_error": "They weren't checked against measurements. In four cells of various glasses, VASP's wavenumbers agreed within about 5 cm⁻¹ (root mean square). So small a cell describes the lowest band poorly, and overstates a localised mode's participation ratio.", "columns": ["per cent of the modes", "their mean diffusivity in mm²/s", "per cent of the conductivity at 300 K", "their mean participation ratio at Γ", "per cent of the infrared intensity at Γ, by the Born charges of every cell"], "by_wavenumber_per_cm": {"0 to 100": [5.9, 0.641, 13.9, 0.15, 0.6], "100 to 200": [13.1, 0.394, 18.4, 0.28, 3.7], "200 to 300": [14.1, 0.406, 18.9, 0.44, 8.7], "300 to 400": [14.2, 0.397, 16.7, 0.44, 13.8], "400 to 500": [13.6, 0.371, 13.0, 0.41, 17.5], "500 to 600": [11.9, 0.336, 8.6, 0.37, 17.4], "600 to 700": [9.9, 0.289, 5.1, 0.32, 17.3], "700 to 800": [8.8, 0.27, 3.3, 0.27, 11.6], "800 to 900": [6.5, 0.251, 1.8, 0.19, 7.3], "900 to 1000": [2.0, 0.157, 0.3, 0.07, 2.0], "1000 to 1100": [0.1, 0.052, 0.0, 0.02, 0.1]}}, "dielectric_response": {"method": "Perturbation theory in r²SCAN+rVV10 by our DFT code, on a shifted 2×2×2 mesh, with the ions' part from the harmonic modes at Γ. One soft mode can dominate that part in a cell, so these are medians over every cell.", "known_error": "These weren't themselves checked against measurements. In 356 oxide cells both constants were a median 2% above those of a method in VASP, whose static constant erred by about 25% against measured oxides. That one was 1.6 to 1.8 times too high for five of nine films with much La or Zr, and only 0.4 to 0.6 of the four highest measured constants, those of Nb₂O₅, SrTa₂O₆, LaLuO₃ and a bismuth borate.", "electronic_dielectric_constant": 3.42, "static_dielectric_constant": 12.5, "mean_born_charges_e": {"Al": 2.91, "Hf": 4.69, "O": -2.1}}, "run_times": ["r²SCAN+rVV10 relaxation, perturbation theory with a field and Allen–Feldman sums in our DFT code, 6 runs (99 atoms): 439 to 591 s each on 16 vCPUs (AMD EPYC)."]}